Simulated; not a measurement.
{"formula": "LuAgW2O8", "space_group": "C2/m", "property": "Bader charges", "method": {"name": "r²SCAN, with Bader's analysis of the density", "program": "our DFT code", "known_error": "In our tests on over 100 crystals, our DFT code's and VASP's mean charges of an element differed by 0.01 e in the median, and by about 0.3 e at most, in perchlorates, where our DFT code's match a calculation with all the electrons."}, "notes": ["Sites are numbered by element in the order of the structure's list, and are given only where an element's atoms differ by 0.05 e or more.", "A Bader charge is not an oxidation state: in a salt it's usually smaller, and in an alloy it also counts how the atoms share the space.", "Our own script averages the atoms' charges, and gives any maximum of the density on a bond between two like atoms of a non-metal or metalloid to those atoms.", "The values leave out spin–orbit coupling.", "The remaining notes are on the crystal's structure and ground state.", "r²SCAN puts Cu's and Ag's filled d levels too high, so such a compound's gap is typically 0.8 to 1.5 eV too narrow, and can close.", "With spin–orbit coupling a gap in r²SCAN is usually too narrow, so it needn't be nearer the real one than the gap without."], "structure": {"cell": {"a": 9.77, "b": 10.635, "c": 7.157, "beta": 126.96}, "sites": [["Ag", "4i", 0.181, 0, 0.5182], ["Lu", "4g", 0, 0.1938, 0], ["W", "4h", 0, 0.3326, 0.5], ["W", "4i", 0.293, 0, 0.0295], ["O", "4i", 0.0577, 0, 0.8673], ["O", "4i", 0.4774, 0, 0.6616], ["O", "8j", 0.0471, 0.2326, 0.3477], ["O", "8j", 0.1692, 0.3687, 0.088], ["O", "8j", 0.2277, 0.3744, 0.7545]], "relaxed_in": "r²SCAN", "starting_structure": "a calculated one from the Materials Project"}, "values": {"mean_charges_e": {"Ag": 0.75, "Lu": 2.32, "W": 3.07, "O": -1.15}, "charges_of_unlike_sites_e": {"O1": -1.18, "O2": -1.23, "O3": -1.09, "O4": -1.09, "O5": -1.22}, "mean_basin_volumes_Å3": {"Ag": 18.4, "Lu": 11.5, "W": 9.0, "O": 12.6}}, "ground_state": {"method": "r²SCAN", "program": "our DFT code", "energy_above_hull_meV_per_atom": 0, "magnetic_order": "none"}, "run_times": {"this_property": ["Our DFT code, r²SCAN single point with Bader charges (24 atoms, 150 k-points): 21 s on 16 vCPUs (Intel Xeon)."]}}